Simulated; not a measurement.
{"step": "Ni(PF3)4* → Ni(PF3)3* + PF3*", "covered_by": "Si*, 20 in the cell, or 13.0 a nm²", "face": "NiSi(111)", "about": "Part of a network of reactions for the thermal atomic layer deposition of NiSi on itself. The slab was cut from the crystal at rev-vdW-DF2's lattice (a = 5.156, b = 3.364, c = 5.600 Å), and is 8.2 Å thick, with its lowest 57% of atoms held and Ni and Si outermost. In rev-vdW-DF2 it had the lowest surface energy, by only 1 to 3%, of 39 endings of 9 low-index faces that aren't polar, each in its smallest cell, at chemical potentials midway between those of the film's equilibria with its two neighbouring solids. In rev-vdW-DF2's tests of this slab with Cl, CO and an adatom, a finer k-mesh than the energies' moved an energy of adsorption by up to 0.01 eV (0.8%), a wider cell (where the site was the same) by 0.009 eV (0.7%), and more held layers by 0.03 eV (2.3%), where the percentages are of those energies' mean size.", "method": "Plane-wave PAW DFT in our DFT code. rev-vdW-DF2 made the structures and vibrations, from starts that learned potentials proposed, and r²SCAN+rVV10, optB88-vdW and RPBE are single points on those structures. optB88-vdW is close kin to rev-vdW-DF2, so their agreement shows little. RPBE has no dispersion, so it binds large fragments too weakly, to the slab and to each other. A star marks what is adsorbed. Energies are electronic, with no zero-point energy unless they say so. PET-MAD ran with D3 dispersion. The slab is Ni56Si64, with its lowest 68 atoms held, in a cell of 1.54 nm² by 30 Å, with a dipole correction. Its k-mesh is 2×2 shifted for structures and 3×3 shifted for energies, which are extrapolated from a Gaussian smearing of 0.2 eV. Each energy had a search for lower electronic states. rev-vdW-DF2's also tested for a magnet, and the other methods have spin only where it found one. In a bond or a structure the slab's atoms are marked (s) and the layer's (l), and z is from the slab's highest atom under the layer alone. Atoms count as bonded within 1.22 times the sum of their covalent radii plus 0.1 Å, and hollows of different stacking aren't told apart. Wavenumbers are with the slab held still, so by the reduced mass the stretch of a bond to one of its atoms is too low, by up to about half where that atom is much the lighter. The layer is held still too, so the stretch of a heavy atom's bond to one of its light atoms can be several times too low. The layer serves as the surface. Its atoms stay near their places in the lowest arrangement found in which all touch the slab, and none of the slab's moves by over about 1.8 Å. Each energy is taken against that layer alone. Whatever the equation names is added to the whole layer. Whether such a layer would form, or last at a process's temperature, isn't tested here. Each reactant and product is at its lowest found, in a cell of its own with the whole layer. But Ni(PF3)4* was sought by landing the free molecule, so a lower form may lie behind a barrier. A path may pass through such a form, and the values still count from the given one.", "the_layer_alone_in_rev-vdW-DF2": {"copies_by_their_bonds": {"Si to 2 Si": 5, "Si to 1 Ni and 1 Si": 5, "Si to 1 Ni and 2 Si": 4, "Si to 2 Ni and 1 Si": 3, "Si to 1 Si": 2, "Si to 1 Ni and 3 Si": 1}, "contacts_of_bonding_length_between_copies": {"Si–Si": 28}}, "search": "The learned potential PET-MAD began 18 scans and 40 guesses with the bonds half made, and refined the lowest. DFT tried 3 of its lowest paths, and a lower one may exist. Moves between sites are taken to be faster than the step.", "known_errors": ["Against 15 barriers of small molecules on Ru, Rh, Ir and NiAl, derived from measurements (three are those of functionals that match molecular beams, one of them RPBE), the mean absolute error was 0.41 eV (46% of the mean size) in rev-vdW-DF2, 0.50 (55%) in r²SCAN+rVV10, 0.35 (39%) in optB88-vdW and 0.16 (18%) in RPBE. On average rev-vdW-DF2 put the 7 from the gas 0.56 eV (77%) too low, the 5 splittings on the surface 0.29 eV (31%) too low and the 3 recombinations 0.28 eV (22%) too high. In rev-vdW-DF2, 29 differences between them of over 0.2 eV (0.87 on average) were 58% off, and 86% had the right sign. So rev-vdW-DF2 missed our pass mark (0.2 eV and 25%, with differences under 50% off and 85% right in sign). RPBE met it. Trends between faces are barely tested. No measured case had a halogen, a precursor or a large ligand, or was on Mo or a silicide.", "In all 26 whole reactions that were checked against tabulated enthalpies (of metal halides, carbonyls and RuO₄), all four methods put the way from the gaseous precursor to the film too far uphill, by a mean 1.6 to 1.9 eV a molecule (47% to 57% of the mean size). Their spread doesn't show this error, and how it's shared among the steps is unknown.", "That check is of clean faces. Among spectators only two values were checked, water's binding among O on Ru and CO's barrier to burning among O on Rh (with 0.44 of a layer, against the measured 0.5), and the mean absolute error was 0.18 eV (20% of the mean size) in rev-vdW-DF2, 0.33 (37%) in r²SCAN+rVV10, 0.18 (21%) in optB88-vdW and 0.27 (30%) in RPBE. These are too few for a pass.", "A lower arrangement may exist. A fragment that is no step's reactant has seldom had such a start.", "Of 161 random states and tops on covered faces, a search twice as long from another seed found one lower by over 0.1 eV for 29 (18%), by 1.12 eV at most, and only a higher one for 25. It found one for 1 of the 2 that had none.", "In 14 random cases with no spin in the narrower cells, VASP's r²SCAN+rVV10 gave the saddles' heights over their two ends within 0.008 eV of this program's on average (1.0% of their mean size), and 0.04 eV at worst."], "outcome": "The top is a saddle that was converged on DFT's forces, with a negative curvature along its mode. DFT relaxations from its two sides gave the structures before and after it. Those could stop at 0.05 eV/Å, so either may be a shelf and no true minimum.", "top_above_the_reactants_eV": {"covered": {"r²SCAN+rVV10": 0.84, "optB88-vdW": 0.69, "RPBE": 1.12}, "clean": {"rev-vdW-DF2": 0.93, "r²SCAN+rVV10": 0.93, "optB88-vdW": 0.91, "RPBE": 1.56}}, "top_above_the_free_molecule_eV": {"covered": {"r²SCAN+rVV10": 0.23, "optB88-vdW": -0.08, "RPBE": 1.37, "signs": "differ"}, "clean": {"rev-vdW-DF2": 0.4, "r²SCAN+rVV10": 0.3, "optB88-vdW": 0.18, "RPBE": 1.81}}, "top_above_the_products_eV": {"covered": {"r²SCAN+rVV10": 1.3, "optB88-vdW": 1.1, "RPBE": 0.85}, "clean": {"rev-vdW-DF2": 2.09, "r²SCAN+rVV10": 2.31, "optB88-vdW": 1.96, "RPBE": 2.01}}, "reaction_energy_eV": {"covered": {"optB88-vdW": -0.41, "RPBE": 0.26, "signs": "differ, but only by RPBE's"}, "clean": {"rev-vdW-DF2": -1.17, "r²SCAN+rVV10": -1.38, "optB88-vdW": -1.05, "RPBE": -0.45}}, "rise_of_the_top_from_the_clean_face_eV": {"r²SCAN+rVV10": -0.06, "optB88-vdW": -0.26, "RPBE": -0.44, "signs": "agree"}, "rates": {"about": "By transition-state theory, at kT/h over the highest in free energy of the top and the two sides, with no tunnelling, diffusion or count of equivalent paths. Where two fragments meet, a constant is per site, and is to be multiplied by both coverages. The adsorbate's atoms vibrate harmonically on a rigid slab, with imaginary modes and those under 50 cm⁻¹ raised to that, which understates the entropy of what is loosely bound. They leave out the layer's own vibrations and the entropy of its arrangements.", "°C": [200, 300, 400], "forward": {"rev-vdW-DF2_zero_point_change_to_the_top_eV": -0.05, "rev-vdW-DF2_prefactor_over_the_top_at_300_°C_per_s": "3.1e+12", "log10_rate_constant_per_s": {"rev-vdW-DF2": [5.0, 6.4, 7.3], "r²SCAN+rVV10": [4.0, 5.5, 6.6], "optB88-vdW": [5.6, 6.9, 7.8], "RPBE": [1.1, 3.1, 4.6], "range": [4.5, 3.8, 3.2], "range_without_RPBE": [1.6, 1.4, 1.2]}}, "backward": {"rev-vdW-DF2_zero_point_change_to_the_top_eV": -0.02, "rev-vdW-DF2_prefactor_over_the_top_at_300_°C_per_s": "5.0e+12", "log10_rate_constant_per_s": {"rev-vdW-DF2": [0.0, 2.2, 3.8], "r²SCAN+rVV10": [-1.0, 1.4, 3.1], "optB88-vdW": [1.1, 3.2, 4.6], "RPBE": [3.8, 5.3, 6.5], "range": [4.8, 3.9, 3.4], "range_without_RPBE": [2.1, 1.8, 1.5]}}, "from_the_gas": {"about": "Of an ideal gas that is trapped at every collision, and then either leaves or takes this step, on 15 sites a nm².", "collisions_per_site_and_s_at_10_Pa": [4000.0, 3600.0, 3300.0], "log10_chance_per_collision": {"rev-vdW-DF2": [-6.7, -6.2, -5.8], "r²SCAN+rVV10": [-7.1, -6.5, -6.1], "optB88-vdW": [-3.8, -3.7, -3.7], "RPBE": [-19.2, -16.5, -14.6], "range": [15.4, 12.8, 10.9], "range_without_RPBE": [3.3, 2.8, 2.4]}}}, "in_rev-vdW-DF2": {"apart": {"Ni(PF3)4*": "no bond to the slab", "Ni(PF3)3*": "Ni to 2 Si", "PF3*": "P to 2 Si"}, "along_the_path": {"before": {"eV_against_the_top_on_the_structures_mesh": -0.58, "parting_Ni1–P15_Å": 2.1, "bonded": "no bond to the slab"}, "top": {"eV_against_the_top_on_the_structures_mesh": 0.0, "parting_Ni1–P15_Å": 2.51, "bonded": "Ni to 1 Si"}, "after": {"eV_against_the_top_on_the_structures_mesh": -1.08, "parting_Ni1–P15_Å": 6.35, "bonded": "Ni to 1 Si"}}, "at_the_top": {"bonds_to_the_slab_Å": {"Ni1–Si(l)": [2.55]}, "own_bonds_Å": {"Ni1–P3": 2.17, "F2–P3": 1.58, "P3–F4": 1.58, "P3–F5": 1.58, "Ni1–P7": 2.1, "F6–P7": 1.58, "P7–F8": 1.58, "P7–F9": 1.58, "Ni1–P11": 2.11, "F10–P11": 1.58, "P11–F12": 1.59, "P11–F13": 1.58, "Ni1–P15": 2.51, "F14–P15": 1.59, "P15–F16": 1.61, "P15–F17": 1.61}, "bader_charge_e": -0.23, "bader_charges_e": {"Ni1": 0.03, "F2": -0.79, "P3": 2.4, "F4": -0.79, "F5": -0.78, "F6": -0.79, "P7": 2.34, "F8": -0.81, "F9": -0.81, "F10": -0.81, "P11": 2.33, "F12": -0.79, "F13": -0.81, "F14": -0.81, "P15": 2.25, "F16": -0.8, "F17": -0.79}, "work_function_eV": {"the_layer_alone": 4.51, "with_it": 4.7}, "wavenumbers_cm-1": "89i 11 19 24 26 34 45 48 49 56 65 66 73 85 86 98 119 134 141 169 172 187 192 196 241 246 281 296 332 335 341 344 352 358 362 452 467 473 483 719 732 777 780 789 801 805 808 819 836 843 851", "structure_Å": "Ni1 0.00 0.00 5.48; F2 -1.65 0.55 8.28; P3 -0.40 -0.14 7.61; F4 0.73 0.57 8.45; F5 -0.42 -1.51 8.40; F6 0.07 2.97 6.62; P7 0.07 2.10 5.30; F8 -1.12 2.85 4.57; F9 1.28 2.82 4.58; F10 3.15 -0.39 4.89; P11 1.84 -1.04 5.51; F12 2.46 -1.42 6.92; F13 1.97 -2.47 4.85; F14 -2.36 -2.34 4.35; P15 -2.30 -0.92 5.06; F16 -3.82 -0.43 4.89; F17 -2.58 -1.51 6.53; Si(l) 0.11 -0.24 2.94"}}, "notes": ["Ni(PF3)4* is taken as it lands from the gas, with no full bond from its Ni to the slab. A form with one may be much lower, and may be the one in which it lands on another face.", "Some of the clean face's values are from a cell of another width.", "The two faces' tops are bound in unlike ways, so their difference includes a change of path.", "In RPBE the reactant lies above the free molecule at this structure, so barriers and rates from that state mean little there."], "notes_on_the_results": {"doubts": ["The top moves an atom of the slab or the layer by 1.05 Å, so it doesn't simply lie on the face as that was cut."]}, "run_times": ["a search for a fragment's layers with the learned potential PET-MAD (148 atoms): 4,664 s on 16 vCPUs (AMD EPYC).", "anneals by molecular dynamics, and relaxations with a learned potential, and not DFT (140 atoms): 184 s on one shared H100.", "relaxations with a learned potential, and not DFT (140 atoms): 2 s on one shared H100.", "rev-vdW-DF2 relaxation of a slab in our DFT code, 5 runs (140 atoms): 138 to 318 s each on 16 vCPUs (AMD EPYC, Intel Xeon).", "rev-vdW-DF2 single point on a slab in our DFT code, with a search for lower electronic states, 4 runs (140 to 157 atoms): 132 to 1,572 s each on 16 vCPUs (AMD EPYC, Intel Xeon).", "a search for a fragment's poses with the learned potential PET-MAD (157 atoms): 2,163 s on 16 vCPUs (Intel Xeon).", "a search for a step's saddles with the learned potential PET-MAD (157 atoms): 5,473 s on 16 vCPUs (Intel Xeon).", "rev-vdW-DF2 search for a saddle and its ends in our DFT code, with the learned potential PET-MAD choosing the steps (157 atoms): 2,185 s on 16 vCPUs (AMD EPYC).", "r²SCAN+rVV10 single point on a slab in our DFT code, with a search for lower electronic states, 2 runs (140 to 157 atoms): 517 to 578 s each on 16 vCPUs (Intel Xeon).", "optB88-vdW single point on a slab in our DFT code, with a search for lower electronic states, 2 runs (140 to 157 atoms): 92 to 142 s each on 16 vCPUs (AMD EPYC, Intel Xeon).", "RPBE single point on a slab in our DFT code, with a search for lower electronic states, 2 runs (140 to 157 atoms): 105 to 173 s each on 16 vCPUs (Intel Xeon).", "rev-vdW-DF2 force constants of an adsorbate by finite differences in our DFT code, 3 runs (157 atoms): 871 to 1,283 s each on 16 vCPUs (AMD EPYC)."]}